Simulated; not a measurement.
{"formula": "ScPtAlSi", "space_group": "C2/m", "property": "orbital make-up of the electronic states", "method": {"name": "r²SCAN, with Löwdin's projections of the states", "program": "our DFT code", "known_error": "In our tests on 61 crystals, our DFT code and VASP agreed within 0.05 eV on a centre and 1 point on a share nine times in ten, but another choice of orbitals often changes a share by 10 to 60% of itself, and typically moves a centre by 0.1 eV, or by 0.3 for an early metal's d and 0.7 for a metal's p."}, "notes": ["Our DFT code projects the states on free atoms' orbitals, made orthogonal by Löwdin's method, and our own script averages over energy, so counts and shares are approximate.", "A shell's centre is the mean energy of the middle 80% of its filled states, over all its element's atoms, and its marks are the means around their 10% and 90% points. Its count includes its share of the bonds, so a formally empty shell has one too.", "Energies are from the Fermi level, and states are counted down to −12 eV, or −17 for Sc 3d, Al 3p and Si 3p. A shell may have gaps between its marks, so its centre is a mean and needn't be a level. Weight in a distant band can pull a mark far out, and the centre too.", "Densities of states are of both spins, and are converged to about 5%, except beside narrow peaks and in dips. Those at the Fermi level are averaged over about 0.1 eV, so beside a steep edge they take in its tail.", "The rest of the states lies in shells that aren't named, such as most elements' outer s, or in no orbital, as between the atoms. Most metals' empty p shells aren't projected on, so their neighbours' counts and shares take in part of that weight.", "The d shell of Sc is wide enough to take in part of the neighbours' states, so its weight in the filled states and at the Fermi level can be too high.", "These states are calculated without spin–orbit coupling, which would split Pt 5d."], "structure": {"cell": {"a": 9.696, "b": 4.138, "c": 6.523, "beta": 91.92}, "sites": [["Sc", "4i", 0.075, 0, 0.2579], ["Pt", "4i", 0.2084, 0, 0.7279], ["Al", "4i", 0.3615, 0, 0.0507], ["Si", "4i", 0.3789, 0, 0.4501]], "relaxed_in": "r²SCAN", "starting_structure": "a calculated one from the Open Quantum Materials Database"}, "values": {"filled_shells": {"Sc 3d": {"electrons_per_atom": 1.9, "centre_eV": -2.66, "lower_mark_eV": -6.9, "upper_mark_eV": -0.4}, "Pt 5d": {"electrons_per_atom": 9.0, "centre_eV": -4.91, "lower_mark_eV": -6.6, "upper_mark_eV": -2.8}, "Al 3p": {"electrons_per_atom": 2.4, "centre_eV": -3.99, "lower_mark_eV": -8.3, "upper_mark_eV": -1.2}, "Si 3p": {"electrons_per_atom": 3.0, "centre_eV": -4.56, "lower_mark_eV": -8.2, "upper_mark_eV": -1.3}}, "states_at_the_fermi_level_per_eV_per_atom": 0.27, "mean_states_per_eV_per_atom_in_ranges_from_the_fermi_level": {"−1.5 to 0 eV": 0.31, "−0.3 to 0 eV": 0.25, "0 to 0.3 eV": 0.36, "0 to 1.5 eV": 0.53}, "shares_at_the_fermi_level_percent": {"Sc 3d": 49, "Al 3p": 15, "Si 3p": 12, "Pt 5d": 10, "the rest": 14}, "states_at_the_fermi_level_per_eV_per_atom_of_its_element": {"Sc 3d": 0.53, "Pt 5d": 0.11, "Al 3p": 0.16, "Si 3p": 0.13}}, "ground_state": {"method": "r²SCAN", "program": "our DFT code", "energy_above_hull_meV_per_atom": 71, "magnetic_order": "none"}, "notes_on_the_results": {"notes": ["Within 1.5 eV of the Fermi level the density of states, per eV and atom and averaged over about 0.1 eV, is highest (0.72) at +0.60 eV. Within 1.5 eV of the Fermi level it is lowest (0.21) at −0.45 eV."]}, "run_times": {"this_property": ["Our DFT code, r²SCAN single point with density of states (8 atoms, 486 k-points, 2,890-point k-mesh for the density of states): 52 s on 16 vCPUs (Intel Xeon)."]}}